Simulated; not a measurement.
{"material": "amorphous Ge₂₇Sb₁₈Te₅₅", "nominal_atomic_percent": {"Ge": 27.0, "Sb": 18.0, "Te": 55.0}, "how_its_cells_were_made": "A learned potential (a NEP) cooled 6 melts of about 100 atoms (starting temperature 1200 K) at 2.1 to 6.3 K/ps, under 0.3 GPa, and another, PET-MAD, annealed them. VASP, in r²SCAN+rVV10 without spin, then relaxed each glass's atoms and volume at 0 K. The melts were cooled under a load, which was chosen to bring six trial glasses near their measured densities. So fast a quench leaves more disorder than a real glass has, and the composition may really crystallise or unmix.", "cell": "Number 2 of 4. One cell's values scatter about the glass's.", "atoms_in_the_cell": {"Ge": 27, "Sb": 18, "Te": 55}, "structure": {"method": "A learned potential's quench, last relaxed in r²SCAN+rVV10 by our DFT code.", "cubic_cell_side_angstrom": 14.754, "positions_angstrom": {"Ge": [[1.81, 0.44, 4.6], [14.75, 9.51, 3.17], [8.92, 1.5, 4.1], [12.15, 14.57, 4.7], [12.08, 4.09, 9.45], [5.28, 12.73, 9.06], [7.77, 4.9, 10.35], [8.89, 14.16, 7.08], [2.57, 2.61, 1.69], [0.59, 12.99, 5.23], [8.46, 3.34, 8.18], [0.31, 9.47, 12.01], [6.5, 8.79, 9.06], [7.12, 10.39, 0.48], [2.98, 12.97, 1.34], [8.98, 7.68, 8.17], [5.67, 2.97, 4.86], [8.58, 6.32, 13.4], [9.1, 11.18, 9.27], [0.56, 5.78, 9.4], [6.85, 8.0, 14.35], [8.67, 12.88, 2.91], [0.37, 13.68, 12.17], [1.84, 4.05, 5.62], [4.71, 4.55, 8.55], [12.61, 12.07, 7.63], [5.35, 12.25, 0.55]], "Sb": [[0.04, 3.19, 12.87], [11.74, 9.01, 5.46], [8.97, 5.6, 4.45], [13.23, 6.2, 1.98], [1.37, 11.02, 13.97], [3.97, 8.54, 1.81], [13.03, 6.41, 6.04], [2.65, 9.7, 7.75], [13.76, 0.75, 1.21], [5.0, 11.44, 4.93], [7.24, 13.3, 11.57], [1.06, 1.54, 9.11], [8.96, 13.93, 13.88], [6.68, 1.35, 11.12], [4.04, 5.04, 13.75], [3.9, 1.09, 12.14], [11.73, 11.29, 11.53], [13.41, 11.04, 0.22]], "Te": [[7.88, 9.92, 11.24], [1.35, 0.65, 14.38], [13.67, 0.94, 11.01], [4.38, 8.93, 13.76], [6.59, 5.06, 6.43], [1.82, 7.56, 11.25], [2.67, 3.45, 10.78], [1.12, 8.56, 0.71], [10.46, 13.37, 9.83], [3.72, 4.45, 3.62], [5.56, 6.53, 10.32], [11.0, 9.45, 8.73], [13.99, 7.86, 8.3], [3.87, 0.22, 2.97], [8.91, 7.31, 2.15], [0.51, 6.91, 4.02], [14.63, 10.51, 6.18], [7.6, 3.34, 2.84], [10.34, 2.33, 10.11], [12.46, 13.32, 13.51], [12.56, 3.05, 14.62], [2.76, 5.98, 7.38], [4.38, 10.28, 10.05], [6.96, 14.29, 1.13], [0.02, 2.16, 3.56], [13.78, 12.93, 3.07], [1.47, 4.88, 0.23], [12.78, 8.79, 13.21], [13.23, 5.41, 11.43], [13.99, 14.38, 7.12], [10.72, 12.42, 5.6], [10.3, 1.96, 6.24], [2.64, 11.19, 3.36], [7.32, 11.67, 7.41], [10.45, 0.19, 2.39], [9.66, 6.68, 11.08], [14.25, 11.37, 10.26], [7.37, 4.07, 12.87], [14.0, 3.6, 7.71], [2.55, 13.96, 10.29], [6.6, 1.17, 8.34], [9.6, 11.39, 0.17], [10.58, 5.51, 7.66], [4.75, 12.82, 12.84], [12.07, 8.81, 2.63], [5.73, 6.12, 1.18], [7.21, 14.42, 4.91], [4.81, 2.53, 0.06], [8.91, 8.43, 5.58], [4.55, 8.78, 5.87], [3.06, 1.72, 6.59], [10.33, 5.52, 0.51], [11.72, 4.48, 3.59], [3.26, 12.47, 7.11], [6.68, 9.72, 2.98]]}}, "density": {"method": "The volume that VASP's r²SCAN+rVV10 gave after the learned potential's quench.", "known_error": "It was about 4% under the measured density in 32 chalcogenide glasses and films.", "g_per_cm3": 5.78}, "thermal_conductivity": {"method": "Calculated by the harmonic theory of Allen and Feldman, in r²SCAN+rVV10 without spin, by our plane-wave PAW DFT code. That relaxed the cell's atoms again at its volume, to 0.003 eV/Å, and found its force constants by perturbation theory, at 300 eV and Γ. They were interpolated to 4×4×4 wavevectors. The long-ranged forces of the Born charges are left out in this cell, where the filled and empty levels at that k-point, which may be a defect's, lie within 0.5 eV, and the levels there are smeared by 0.05 eV. A mode's diffusivity sums its couplings to the others by the heat flux, and we gave that sum's delta function a Gaussian's standard deviation of 0.3 meV, which is four spacings of the lower half of the modes. The modes have Bose–Einstein statistics, and the structure is frozen at every temperature. Anharmonicity, the long free paths of sound waves, any electrons' heat and a film's interfaces are left out.", "known_error": "It usually reads low, and it failed its check on changes. For about 35 chalcogenide glasses and films at room temperature, it gave a median of about 0.75 of the measured value, and 0.6 to 1.15 for eight in ten. Most bulk selenides read about 0.7, as did Ge₂Sb₂Te₅, the best-measured film, while one laboratory's films and two Te-rich glasses mostly read high. It followed the changes among bulk Ge–Ga–Se glasses, but among like tellurides it did worse than assuming none. Other temperatures are unchecked, and many such glasses soften or crystallise below 600 K.", "at_300_k_w_per_m_k": 0.169, "along_x_y_and_z_at_300_k_w_per_m_k": [0.178, 0.15, 0.179], "by_temperature_w_per_m_k": {"100 K": 0.157, "150 K": 0.164, "200 K": 0.167, "250 K": 0.169, "300 K": 0.169, "400 K": 0.17, "500 K": 0.17, "600 K": 0.171}}, "notes_on_the_results": {"remarks": ["4 of the 6 melts showed Bragg peaks at first, and ended amorphous only when cooled again, faster.", "2 of the 6 melts ended with crystallites or stacked layers, and are left out."]}, "run_times": ["r²SCAN+rVV10 relaxation, perturbation theory and Allen–Feldman sums in our DFT code (100 atoms): 2,960 s on 16 vCPUs (AMD EPYC)."]}